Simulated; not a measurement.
{"formula": "Ca2Zn3Sn", "space_group": "Fmmm", "property": "Bader charges", "method": {"name": "r²SCAN, with Bader's analysis of the density", "program": "our DFT code", "known_error": "In our tests on over 100 crystals, our DFT code's and VASP's mean charges of an element differed by 0.01 e in the median, and by about 0.3 e at most, in perchlorates, where our DFT code's match a calculation with all the electrons."}, "notes": ["Sites are numbered by element in the order of the structure's list, and are given only where an element's atoms differ by 0.05 e or more.", "A Bader charge is not an oxidation state: in a salt it's usually smaller, and in an alloy it also counts how the atoms share the space.", "Our own script averages the atoms' charges, and gives any maximum of the density on a bond between two like atoms of a non-metal or metalloid to those atoms.", "Electrons between the atoms, as in an electride, count as an atom's unless the density has a maximum there.", "The values leave out spin–orbit coupling."], "structure": {"cell": {"a": 7.43, "b": 9.176, "c": 15.868}, "sites": [["Ca", "8f", 0.25, 0.25, 0.25], ["Ca", "8g", 0.2436, 0, 0], ["Zn", "8i", 0, 0, 0.1618], ["Zn", "16m", 0, 0.2433, 0.0801], ["Sn", "8i", 0, 0, 0.3354]], "relaxed_in": "r²SCAN", "starting_structure": "a calculated one from the Alexandria database"}, "values": {"mean_charges_e": {"Ca": 1.36, "Zn": -0.53, "Sn": -1.15}, "charges_of_unlike_sites_e": {"Zn1": -0.49, "Zn2": -0.54}, "mean_basin_volumes_Å3": {"Ca": 14.5, "Zn": 23.6, "Sn": 35.4}}, "ground_state": {"method": "r²SCAN", "program": "our DFT code", "energy_above_hull_meV_per_atom": 39, "magnetic_order": "none"}, "run_times": {"this_property": ["Our DFT code, r²SCAN single point with Bader charges (12 atoms, 320 k-points): 45 s on 4 vCPUs (AMD EPYC)."]}}